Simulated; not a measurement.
{"formula": "Bi2Te2Se", "space_group": "R-3m", "property": "point defect", "of": {"defect": "Te vacancy"}, "method": {"name": "DD-RSH-CAM supercell at one k-point, with the atoms held where r²SCAN+rVV10 left them after a search in PBEsol, and corrected for its size", "program": "VASP 6.6.1, with our DFT code for the band gap and the permittivities, and pydefect 0.10.1 for the correction", "known_error": "Seven anion vacancies' levels were 0.2 eV from measured ones on average."}, "notes": ["Charges from +2 to 0 were calculated, in a supercell of 50 atoms whose images lie 11.4 Å apart. There, at one mean-value k-point, away from Γ, VASP relaxed seven defect structures with PBEsol, and then, with r²SCAN+rVV10, the best at each charge that the defect held. A relaxation stops, often at its first step in the second functional, once it is predicted to gain under 4 meV more in the first or 8 meV in the second, and that gain is counted. One that runs out of steps may have up to 50 meV left. The size correction (after Kumagai and Oba) uses a static permittivity of 18 to 83 by axis.", "The remaining notes are on the crystal's structure and ground state.", "The ground state's two gaps alone don't show whether spin–orbit coupling has inverted the bands.", "Without spin–orbit coupling, the gap in r²SCAN+rVV10 of a compound of Pb, Bi or Po can be far wider than the real one, as it is in PbTe and Bi₂Te₃.", "With spin–orbit coupling a gap in r²SCAN+rVV10 is usually too narrow, unless the bands are inverted, so it needn't be nearer the real one than the gap without."], "caution": "Some of these results are doubtful; see the notes after them.", "structure": {"cell": {"a": 4.303, "c": 30.935}, "sites": [["Bi", "6c", 0, 0, 0.3931], ["Te", "6c", 0, 0, 0.2168], ["Se", "3a", 0, 0, 0]], "relaxed_in": "r²SCAN+rVV10", "starting_structure": "a calculated one from the Materials Project"}, "values": {"host_band_gap_eV": 0.58}, "ground_state": {"method": "r²SCAN+rVV10", "program": "our DFT code", "energy_above_hull_meV_per_atom": 0, "magnetic_order": "none"}, "notes_on_the_results": {"notes": ["VASP then ran DD-RSH-CAM on three of the defect's structures and on the perfect cell, with the atoms held. Those are the states that were stable in r²SCAN or might become so, and the hybrid hasn't tested any other charge. The valence-band top is the perfect cell's highest level, moved by r²SCAN's step from its k-point to the true top, and the gap of 0.6 eV is DD-RSH-CAM's by our DFT code. These values leave out spin–orbit coupling, which narrows the ground state's gap by 0.31 eV. DD-RSH-CAM's share of exact exchange falls from 100% at short range to 5% at long range, which is the inverse of the crystal's electronic permittivity, and is half way between at 0.4 Å.", "As the Fermi level rises through the gap, the defect's charge seems to go from +2 to +1, then 0. (+2/+1) isn't settled: at a charge of +1, not every starting structure settled in the search for a distortion that traps its electron. (+1/0) isn't settled: at a charge of +1, not every starting structure settled in the search for a distortion that traps its electron. It isn't known whether the defect can turn negative.", "Counting from the valence-band top, the study from r²SCAN+rVV10's energies, in HSE06's gap of 0.7 eV, has (+2/0) at 0.53 eV. That puts (+2/0) 0.18 eV below HSE06's conduction-band bottom.", "At a charge of +2, its 3 nearest Bi (at first 3.04 Å away) move about 0.25 Å outwards.", "These further numbers aren't settled. By DD-RSH-CAM's own states, at +2, +1 and 0, the metastable (+1/0) lies 0.14 eV below the conduction-band bottom, and (+2/+1) lies 0.18 eV inside the conduction band."]}, "run_times": {"this_property": ["Our DFT code, r²SCAN DFPT permittivity and Born charges with their ground state (5 atoms, 338 k-points, further k-points of its own for the field's response): 45 s on 16 vCPUs (AMD EPYC).", "Our DFT code, RPA@r²SCAN dielectric matrix at one q-point with its ground state (5 atoms, 4 k-points, 690 empty bands, 150 eV screening cutoff): 8 s on 16 vCPUs (AMD EPYC).", "Our DFT code, DD-RSH-CAM single point (5 atoms, 100 k-points): 11 min on 16 vCPUs (AMD EPYC).", "Our DFT code, DD-RSH-CAM's screened stand-in single point with band energies (5 atoms, 100 k-points, bands at 3 k-points): 10 min on 16 vCPUs (AMD EPYC).", "Our DFT code, r²SCAN single point, 2 runs (5 atoms): 3 s (64 k-points) and 4 s (338 k-points) on 4 vCPUs (AMD EPYC).", "Our DFT code, r²SCAN single point with band energies, 3 runs (5 atoms): from 6 s (147 k-points, bands at 3 k-points) to 7 s (147 k-points, bands at 88 k-points) on 4 vCPUs (AMD EPYC), summing to 19 s.", "Our DFT code, HSE06 single point with band energies (5 atoms, 100 k-points, bands at 4 k-points): 6.5 min on 16 vCPUs (AMD EPYC).", "Our DFT code, r²SCAN DFPT Γ-point phonons, permittivity and Born charges with their ground state (5 atoms, 338 k-points, further k-points of its own for the field's response): 79 s on 16 vCPUs (AMD EPYC).", "pydefect, finite-size charge corrections, 8 runs: 2 to 4 s each on 4 vCPUs, summing to 20 s.", "Its runs, timed or not, include those on the perfect crystal, and the semilocal search for the defect's structures."]}}